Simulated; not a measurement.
{"formula": "NpIBr6", "space_group": "C2/m", "property": "relaxed structure and formation energy", "method": {"name": "r²SCAN+rVV10", "program": "dft", "known_error": "On compounds of Pa to Cm in our tests, with or without rVV10, it missed over 50 measured formation enthalpies by 0.07 to 0.08 eV per atom and 147 volumes by 2.2% on average."}, "notes": ["A learned potential took the relaxation's first steps, and DFT finished it. No distortion of lower symmetry was looked for, except any that an order of spins or orbitals brings, so the crystal may be unstable against one.", "The values with spin–orbit coupling rest on a further run, with no atom moved and the spins started along c. All the others leave it out. With Pa to Cm we haven't tested the coupling's effect on the formation energy against measurement, and it can differ much between functionals and between programs.", "The hull is built from a list of measured and predicted phases of these elements, in the same method. Most of those were relaxed by a learned potential and then loosely by DFT, which in a few left the potential's cell as it was.", "In our tests the cohesive energies of Th to Cm missed by up to 1 eV per atom.", "A label such as Br1 counts that element's sites, in the structure's order.", "Our list of phases has no other structure of this formula, so none was compared.", "A partly filled 5f shell has several states in r²SCAN, and a calculation can end in one that is up to 0.1 eV per atom above the lowest, with another gap and another ranking of the magnetic orders.", "The moments on neptunium are the spins alone, without the orbital moment, which opposes the spin and is usually as large or larger. The real moments on neptunium, and their order, may be quite different, or they may vanish.", "Neptunium has no stable isotope, so this crystal is radioactive.", "Its gap is called direct or indirect in the zone of the magnetic cell, which is twice as large as the crystal's primitive cell and folds its bands. r²SCAN puts the filled 5f levels of neptunium too high and the empty ones too low, so the real gap may be much wider than r²SCAN's, as it was by 1.5 to 2 eV in our tests of three dioxides.", "With spin–orbit coupling a gap in r²SCAN+rVV10 is usually too narrow, so it needn't be nearer the real one than the gap without.", "r²SCAN+rVV10 can choose the wrong magnetic order, or give one to a crystal that really has none."], "structure": {"cell": {"a": 6.926, "b": 11.285, "c": 8.528, "beta": 109.75}, "sites": [["Np", "2a", 0, 0, 0], ["I", "2d", 0, 0.5, 0.5], ["Br", "4i", 0.4285, 0, 0.1683], ["Br", "8j", 0.0473, 0.1637, 0.7968]], "relaxed_in": "r²SCAN+rVV10", "before_relaxation": {"source": "a calculated one from the Alexandria database", "space_group": "C2/m", "cell": {"a": 7.657, "b": 12.445, "c": 8.808, "beta": 112.48}, "sites": [["Np", "2a", 0, 0, 0], ["I", "2d", 0, 0.5, 0.5], ["Br", "4i", 0.3991, 0, 0.1674], ["Br", "8j", 0.0377, 0.1501, 0.8027]]}}, "values": {"formation_energy_eV_per_atom": -0.957, "energy_above_hull_meV_per_atom": 62, "cohesive_energy_eV_per_atom": 2.86, "band_gap_eV": 1.03, "gap_is_direct": false, "least_direct_gap_eV": 1.04, "density_g_per_cm3": 4.46, "volume_Å3_per_atom": 39.21, "magnetic_order": "antiferromagnetic", "kind_of_order_is_decided_in_this_method": true, "net_moment_μB_per_formula_unit": 0.0, "formation_energy_with_spin_orbit_eV_per_atom": -0.973, "band_gap_with_spin_orbit_eV": 0.83, "dimensions_of_bonding": 1, "is_polar": false, "nearest_neighbours_Å": {"Np–Br": 2.63, "I–Br": 2.7}, "neighbours": {"Np": "6 Br (4 at 2.63 and 2 at 2.83 Å) [NpBr₆ octahedron]", "I": "2 Br at 2.70 Å (180° apart)", "Br1": "1 I at 2.70 Å and 1 Np at 2.83 Å", "Br2": "1 Np at 2.63 Å"}, "lowest_mixture_of_other_formulas": [{"formula": "NpBr4", "space_group": "I4_1/a", "share_of_atoms": 0.625, "formation_energy_eV_per_atom": -1.599, "structure_is_by_analogy": true}, {"formula": "IBr3", "space_group": "P-1", "share_of_atoms": 0.25, "formation_energy_eV_per_atom": -0.043, "structure_is_by_analogy": true}, {"formula": "IBr", "space_group": "Cmcm", "share_of_atoms": 0.125, "formation_energy_eV_per_atom": -0.07, "structure_is_from": "the Materials Project"}], "energy_above_that_mixture_meV_per_atom": 62}, "notes_on_the_results": {"notes": ["The strongest bonds, judged by their lengths, form chains, and the shortest contact between those is Br–Br at 3.34 Å.", "The formation energy is relative to α-Np, solid I₂ and solid Br₂."]}, "run_times": {"relaxation_and_ground_state": ["The learned potential PET-OMat, first guess at the structure, which DFT may not use (8 atoms): 14 s on 4 vCPUs (AMD EPYC).", "r²SCAN+rVV10 single point, 3 runs (8 atoms): from 37 s (63 k-points, light settings) to 7.0 min (3×3×3 k-mesh, spin-polarised) on 4 vCPUs (Intel Xeon), summing to 8.5 min.", "r²SCAN+rVV10 single point, 16 runs (spin-polarised): from 8 s (8 atoms, 80 k-points, light settings) to 74 s (8 atoms, 192 k-points) on 16 vCPUs, summing to 8.5 min.", "r²SCAN+rVV10 relaxation, 5 runs (spin-polarised): from 47 s (8 atoms, 135 k-points, 2 steps) to 8.1 min (8 atoms, 48 k-points, 17 steps) on 16 vCPUs, summing to 14 min.", "r²SCAN+rVV10 single point with band energies, 4 runs (16 atoms, spin-polarised): from 43 s (12 k-points, bands at 12 k-points) to 2.6 min (72 k-points, bands at 58 k-points) on 16 vCPUs, summing to 5.9 min.", "r²SCAN+rVV10+SOC single point with band energies, 2 runs (16 atoms, 12 k-points): 6.7 min (bands at 12 k-points) and 15 min (with a search for the band edges over many further k-points) on 16 vCPUs (Intel Xeon).", "Together these used 14 vCPU-hours."]}}